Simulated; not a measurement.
{"formula": "Cu3AsSe4", "space_group": "I-42m", "property": "dilute substitutional solute", "of": {"solute": "Ge"}, "method": {"name": "r²SCAN supercell, relaxed in a fixed cell and corrected for its strain", "program": "dft", "known_error": "In pure non-magnetic metals, plain r²SCAN missed 22 measured heats of solution by 0.13 eV on average and up to 0.5, 32 changes of volume by 0.6 Å³ and up to 3.8, with transition metals' the worst, and 18 bindings with a vacancy by 0.07 eV and up to 0.2, and all three heats at saturation were 0.3 to 0.7 eV too high; no compound was checked."}, "notes": ["One atom of Ge took the place of one of As or Cu or Se in a supercell of 48 atoms that repeats every 10.4 Å, and the atoms were relaxed in the fixed cell. Each of four unlike sites was calculated.", "An element's sites are numbered in the order in which the structure lists them.", "The remaining notes are on the crystal's structure and ground state.", "r²SCAN puts Cu's and Ag's filled d levels too high, so such a compound's gap is typically 0.6 to 1.1 eV too narrow, and can close."], "caution": "The crystal's structure or ground state is in some doubt; see the notes after the results.", "structure": {"cell": {"a": 5.566, "c": 11.049}, "sites": [["Cu", "2a", 0, 0, 0], ["Cu", "4d", 0, 0.5, 0.25], ["As", "2b", 0, 0, 0.5], ["Se", "8i", 0.2462, 0.2462, 0.1289]], "relaxed_in": "r²SCAN", "starting_structure": "a calculated one from the Materials Project"}, "values": {"replaces": "As", "heat_of_solution_from_its_element_eV": -1.31, "chemical_potential_of_the_replaced_atom_for_that_heat_from_its_element_eV": -0.28, "heat_of_solution_at_saturation_eV": -0.08, "change_of_volume_Å3_per_solute_atom": -3.7}, "ground_state": {"method": "r²SCAN", "program": "dft", "energy_above_hull_meV_per_atom": 0, "magnetic_order": "none"}, "notes_on_the_results": {"notes": ["Its heat of solution on As is −1.31 eV, counted from Ge (space group Fd-3m), so dissolving it gives off heat. That is for the growth of the host that favours the solute most, with a chemical potential, counted from the element at 0 K, of −0.28 eV for As, in equilibrium with solid As₂Se₃ from the Materials Project and solid CuSe from our own calculations. The heat would be 0.41 eV on Cu2, 0.70 eV on Cu1 and 1.05 eV on Se, in the growth that favours each. So those differences needn't be site preferences. The Ge prefers the site of As to that of Cu2 by 1.72 eV where the host is grown poorest in As or Cu or Se. At saturation the heat on As is −0.08 eV, with chemical potentials, counted from the elements at 0 K, of −1.03 eV for Ge and −0.09 eV for As, in equilibrium with solid Cu₃GeSe₄ from OQMD. That heat depends on how stable solid Cu₃GeSe₄ really is, for which only a predicted structure was used. With little or no cost even then, it may dissolve far beyond the dilute limit, or form a compound that isn't listed.", "With the Ge on As, relaxing moves the nearest atoms: 4 Se by 0.04 Å inwards. The Ge stays on the site, and as nearest neighbours has 4 Se at 2.41 Å. By the cell's stress and the host's bulk modulus, each atom of Ge would shrink the crystal by 3.7 Å³, or 17% of a mean atom's volume. This state has no moments, and no run started with one on the solute.", "On Cu2 the Ge would change the volume by +20.1 Å³, and has 4 Se at 2.36 to 2.39 Å. On Cu1 it would change the volume by +19.9 Å³, and has 4 Se at 2.36 to 2.41 Å. On Se it would change the volume by +0.4 Å³, and has 3 Cu at 2.38 Å and 1 As at 2.58 Å.", "No site between the atoms was calculated. Each cell was relaxed again after the Ge had been pushed 0.3 Å off its place, so that no symmetry could hold it. That gained no more than 0.02 eV. A lower form may still have been missed. Zero-point motion and the entropy of vibrations are left out.", "The remaining notes are on the crystal's structure and ground state.", "Learned potentials relaxed some other structures of this formula and put them higher, and DFT didn't calculate them, so one may still be lower."]}, "run_times": {"this_property": ["Choice of a supercell: 4 s on 16 vCPUs (AMD EPYC).", "r²SCAN single point (8 atoms, 1,050 k-points): 56 s on 16 vCPUs (AMD EPYC).", "r²SCAN single point, 10 runs: from 44 s (8 atoms, 1,050 k-points) to 4.8 min (48 atoms, 175 k-points) on 16 vCPUs (AMD EPYC), summing to 29 min.", "r²SCAN relaxation in a fixed cell, 12 runs (48 atoms, 3×3×3 k-mesh): from 66 s (4 steps) to 2.7 min (8 steps) on 16 vCPUs, summing to 23 min.", "Together these used 14 vCPU-hours.", "Its runs, timed or not, include those on the perfect crystal, but not any shared ones behind its elements' energies and its competing phases."]}}